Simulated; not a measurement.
{"step": "H in the O vacancy + H on a nearby anion → the vacancy + H₂, in a cell of charge +2", "site": "a vacancy of O", "place": "0.2 Å into the amorphous HfO₂ from interface 1, amorphous InGaZn₄O₇ under amorphous HfO₂", "stack": "amorphous HfO₂ on amorphous InGaZn₄O₇", "series": ["the reactions of one O vacancy (at O236, a vacancy of O) in a stack of amorphous HfO₂ on amorphous InGaZn₄O₇, by the reagent", "the step H in the O vacancy + H on a nearby anion → the vacancy + H₂, in a cell of charge +2, at the O vacancy of amorphous HfO₂ in a stack of amorphous HfO₂ on amorphous InGaZn₄O₇, by its depth at interface 1, amorphous InGaZn₄O₇ under amorphous HfO₂"], "model": "The clean cell has 263 atoms and is 11.0 × 11.0 Å in the plane. It repeats 14 Å of amorphous InGaZn₄O₇ and 12 Å of amorphous HfO₂, with no vacuum. The periodic stack has 14 Å of amorphous InGaZn₄O₇ and 12 Å of amorphous HfO₂, with two abrupt interfaces and no hydrogen. Both glasses were melted and quenched together, with walls to keep their cations from mixing, on the learned potential NEP89, and then annealed on the learned potential PET-MAD, while a restraint kept the layers from polarising along the normal. This one was chosen from 10 that r²SCAN relaxed, by their energies, gaps, built-in fields and odd coordinations. r²SCAN aged it by keeping whichever of 560 local disturbances lowered it, and relaxed its atoms and its period at a fixed area. It is one model of many possible local structures.", "method": "Plane-wave PAW DFT in our DFT code, with waves that fade out about a cutoff of 510 eV and end at 561, the one k-point (¼, ¼, ¼) and 0.01 eV of Gaussian smearing. A model of springs sketched routes for this step, with its possible partners and the sides from which they meet. A learned potential followed those, and proposed 4 routes. The meta-GGA r²SCAN took a single point at each one's top, and relaxed the ends of each, with all atoms free in a fixed lattice. It ran a climbing-image nudged elastic band of five inner images on 3 of them, and the one with about the lowest top is given, with a preference for the named bonds and for low ends. That path dipped under an end, so it was run again from the dip. The screened hybrid HSE06 then relaxed that route's ends and band again. The values in the double range-separated hybrid HISS are single points on HSE06's structures. A charge's periodic images are removed by this study's own solution of Komsa and Pasquarello's model for layered dielectrics. A band edge is the bulk's in the same functional, lined up by the potential in its layer. Every functional's start, top and end were solved with a search for lower electronic states. This is one step at one site of one model, and another mechanism can be lower. The energies have no vibrations, tunnelling or temperature.", "known_errors": "Against 10 measured activation energies of H₂'s reaction with dangling bonds and of the H's loss, with zero-point terms, HSE06 was 0.35 eV off on average (16% of their size). That missed our marks, but beat predicting no change between like cases. The others' mean misses were: HISS 0.36 eV (17%), r²SCAN 0.39 eV (18%). At the Si and Ge of a channel, its barriers counted from H₂ in the gas were on average 0.33 eV too low (21%), and its energies to free an H atom 0.48 eV too high (18%). Some of the measured barriers count from H₂ dissolved in the oxide, which could move that first error by 0.1 eV (6%) either way. Those are all in Si, SiGe, SiC or SiO₂, and no other material's, passivant's or step's energy was checked. In 162 cases drawn at random, a wider search from another seed found a top over 0.1 eV lower in r²SCAN for 11, by up to 1.05 eV (65% of its barrier). In 124 cases, VASP's r²SCAN barrier on the same structures differed by 0.01 eV on average (0.9%).", "notes": ["In HSE06 O131 has left its own site at the end, and lies 0.2 Å from the vacancy's. So the vacancy has moved, and the energies that use the end include that move.", "In HSE06 an atom over 5 Å away moves by over 0.4 Å between the ends, so the energies may include a change in the stack itself.", "The two paths differ in whether O135–Hf166 changes, so some of the functionals' spread may come from that."], "conventions": "The reaction energy is the end's less the start's. Each is this route's own local minimum, with the reactants or the products side by side, and their lowest form can lie well under it. Atoms keep their numbers in the clean stack, but for added ones and the site's own H, which follow those, and z runs across the layers. Each near atom is given in one periodic image, so a bond may cross the cell's edge. An IAO charge is an atom's charge in our DFT code's intrinsic atomic orbitals. This thin cell's gap is wider than the bulk's, so it can hold a carrier on atoms that it would leave in a thick layer.", "bonds_in_HSE06": {"broken": ["Ga6–O131", "Zn24–H264", "O115–Hf168", "O139–H265", "Hf175–H264"], "formed": ["Zn24–O131", "O77–Hf182", "H264–H265"]}, "barrier_eV": {"HSE06": 1.02, "HISS": 1.14, "r²SCAN": 0.93}, "reverse_barrier_eV": {"HSE06": 1.2, "HISS": 1.4, "r²SCAN": 1.17}, "reaction_energy_eV": {"HSE06": -0.19, "HISS": -0.26, "r²SCAN": -0.24}, "agreement_of_the_functionals": {"spread_of_the_barrier": "0.21 eV, or 21% of HSE06's barrier", "all_give_the_reaction_energy_one_sign": true}, "paths": {"HSE06": {"distance_along_it_angstrom": [0.0, 0.95, 1.95, 3.19, 4.4, 5.38, 6.34], "uncorrected_energy_eV": [0.0, 0.25, 0.99, 0.27, -0.15, -0.28, -0.32], "lengths_angstrom": {"Ga6–O131": [2.09, 2.01, 2.15, 2.71, 3.38, 3.52, 3.59], "Zn24–O131": [3.38, 3.55, 3.38, 3.08, 2.34, 2.18, 2.16], "Zn24–H264": [1.71, 2.56, 3.38, 3.19, 3.23, 3.35, 4.05], "O77–Hf182": [3.01, 2.98, 2.96, 2.93, 2.89, 2.69, 2.64], "O115–Hf168": [2.5, 2.39, 2.36, 2.47, 2.82, 3.38, 3.38], "O139–H265": [0.96, 0.97, 1.35, 2.26, 2.64, 2.8, 3.16], "Hf145–H264": [2.53, 2.13, 2.32, 2.79, 3.15, 3.24, 3.5], "Hf175–H264": [2.23, 2.23, 2.38, 2.84, 3.09, 3.22, 3.7], "O195–H265": [2.07, 2.22, 2.32, 2.34, 2.51, 2.5, 2.46], "H264–H265": [2.81, 2.07, 0.93, 0.75, 0.74, 0.74, 0.74]}}, "r²SCAN": {"distance_along_it_angstrom": [0.0, 0.86, 1.94, 3.31, 4.44, 5.27, 6.26], "uncorrected_energy_eV": [0.0, 0.23, 0.9, 0.15, -0.22, -0.33, -0.37], "lengths_angstrom": {"Ga6–O131": [2.08, 2.02, 2.14, 2.8, 3.38, 3.52, 3.6], "Zn24–O131": [3.38, 3.53, 3.38, 3.01, 2.35, 2.19, 2.16], "Zn24–H264": [1.69, 2.42, 3.37, 3.18, 3.26, 3.38, 4.04], "O77–Hf182": [3.01, 2.98, 2.96, 2.93, 2.86, 2.69, 2.62], "O115–Hf168": [2.56, 2.41, 2.37, 2.51, 2.92, 3.36, 3.38], "O135–Hf166": [2.49, 2.49, 2.49, 2.51, 2.61, 2.77, 2.84], "O139–H265": [0.97, 0.97, 1.35, 2.32, 2.67, 2.76, 3.19], "Hf145–H264": [2.49, 2.16, 2.33, 2.82, 3.17, 3.23, 3.49], "Hf175–H264": [2.24, 2.22, 2.35, 2.87, 3.12, 3.22, 3.69], "O195–H265": [2.11, 2.2, 2.32, 2.37, 2.5, 2.51, 2.48], "H264–H265": [2.81, 2.19, 0.94, 0.74, 0.74, 0.74, 0.74]}}}, "hydrogen's_vibrations_in_r²SCAN": {"moving_atoms_with_all_others_held": ["H264", "H265"], "harmonic_modes_per_cm": {"start": [703, 730, 877, 910, 1380, 3578], "top": ["660i", 788, 873, 1369, 1417, 1804], "end": [273, 451, 475, 597, 700, 4372]}, "zero_point_energy_to_add_eV": {"barrier": {"H": -0.12, "D": -0.085}, "reverse_barrier": {"H": -0.038, "D": -0.027}, "reaction_energy": {"H": -0.081, "D": -0.057}}}, "rates": {"about": "Estimates as (kT/h) exp(−barrier/kT), with any zero-point term above, and with no entropy or tunnelling. They are for atoms that already lie as at that end, so the supply of a reactant isn't in them. A barrier under 0.15 eV has none, nor has a path with no top between its ends, or an end that is held or that lies over a dip. The isotope ratio is from the harmonic partition functions of the modes above. An error of 0.1 eV is a factor of 18 at 125 °C, and of 6 at 400 °C.", "forward at 125 °C": {"log10_per_second": {"HSE06": 1.5, "HISS": 0.0, "r²SCAN": 2.7}, "spread_in_decades": 2.7, "rate_over_that_with_D_for_every_moving_H": 3.2}, "forward at 400 °C": {"log10_per_second": {"HSE06": 6.4, "HISS": 5.5, "r²SCAN": 7.1}, "spread_in_decades": 1.6, "rate_over_that_with_D_for_every_moving_H": 2.2}, "reverse at 125 °C": {"log10_per_second": {"HSE06": -1.8, "HISS": -4.3, "r²SCAN": -1.4}, "spread_in_decades": 2.9, "rate_over_that_with_D_for_every_moving_H": 2.4}, "reverse at 400 °C": {"log10_per_second": {"HSE06": 4.4, "HISS": 2.9, "r²SCAN": 4.7}, "spread_in_decades": 1.8, "rate_over_that_with_D_for_every_moving_H": 2.2}}, "electrons_in_HSE06": {"gap of amorphous InGaZn₄O₇, eV": 2.47, "start": {"iao_charges": {"H264": -0.47, "H265": 0.38, "Hf175": 1.41, "Hf145": 1.54, "Zn24": 1.46, "O195": -0.79}, "localised orbitals over the valence edge of amorphous InGaZn₄O₇": [{"eV": 0.05, "spin": "both", "filling": 1.0, "largest_shares": {"H264": 0.25, "O131": 0.1, "O129": 0.07, "Zn24": 0.06}}]}, "top": {"iao_charges": {"H264": -0.21, "H265": 0.21, "Hf175": 1.44, "Hf145": 1.54, "Zn24": 1.49, "O195": -0.77}}, "end": {"iao_charges": {"H264": 0.02, "H265": 0.01, "Hf175": 1.46, "Hf145": 1.54, "Zn24": 1.5, "O195": -0.77}}}, "ends_in_HSE06": {"start": [{"atom": "H264", "bonds_angstrom": {"Zn24": 1.707, "Hf175": 2.225}, "bond_angles_degrees": [121.6]}, {"atom": "H265", "bonds_angstrom": {"O139": 0.963}}, {"atom": "Hf175", "bonds_angstrom": {"O210": 1.929, "O131": 2.032, "O243": 2.088, "O220": 2.1, "O195": 2.108, "H264": 2.225}}, {"atom": "Hf145", "bonds_angstrom": {"O78": 2.052, "O238": 2.071, "O131": 2.107, "O71": 2.109, "O225": 2.172, "O201": 2.214}}, {"atom": "Zn24", "bonds_angstrom": {"H264": 1.707, "O84": 2.017, "O129": 2.085, "O68": 2.184}, "bond_angles_degrees": [87.7, 90.0, 100.3, 104.4, 112.2, 153.9]}, {"atom": "O195", "bonds_angstrom": {"Hf150": 2.012, "Hf175": 2.108, "Hf158": 2.181}, "bond_angles_degrees": [113.9, 119.0, 125.4]}], "end": [{"atom": "H264", "bonds_angstrom": {"H265": 0.744}}, {"atom": "H265", "bonds_angstrom": {"H264": 0.744}}, {"atom": "Hf175", "bonds_angstrom": {"O210": 1.944, "O131": 1.971, "O243": 2.01, "O195": 2.072, "O220": 2.129}}, {"atom": "Hf145", "bonds_angstrom": {"O71": 2.029, "O238": 2.032, "O78": 2.068, "O131": 2.074, "O225": 2.138, "O201": 2.339}}, {"atom": "Zn24", "bonds_angstrom": {"O84": 1.986, "O129": 2.058, "O131": 2.163, "O68": 2.218, "O78": 2.242}}, {"atom": "O195", "bonds_angstrom": {"Hf150": 2.007, "Hf175": 2.072, "Hf158": 2.166}, "bond_angles_degrees": [112.2, 121.7, 126.0]}]}, "near_atoms_in_HSE06_angstrom": {"start": {"H265": [-0.16, -0.16, 0.51], "H264": [0.56, 0.57, -2.1], "O139": [-0.56, -0.69, 1.21], "O71": [-1.18, 1.63, 0.34], "O195": [1.68, -1.0, 0.08], "Hf145": [-1.88, 0.83, -1.49], "O131": [-1.07, -1.09, -1.81], "Hf175": [0.9, -1.6, -1.78], "Hf172": [-1.52, 0.87, 2.44], "O238": [-2.87, -0.41, -0.16], "Hf158": [0.98, -2.19, 1.76], "Hf168": [-2.35, -2.09, 0.8], "Hf150": [3.27, 0.24, 0.11], "O196": [2.17, -0.68, 2.6], "O210": [0.65, -3.35, -1.0], "O80": [2.73, 1.71, 1.46], "O251": [0.19, 2.44, 2.61], "O77": [-0.79, -3.21, 1.6], "O191": [3.17, 1.64, -1.34], "O243": [2.84, -0.97, -2.21], "O115": [-2.21, -1.01, 3.05], "O192": [0.54, 3.82, -0.58], "O78": [-1.46, 2.25, -2.91], "Zn24": [0.51, 1.25, -3.67], "O225": [-3.88, 1.56, -1.07], "Ga6": [-2.75, -2.01, -2.64], "O201": [-3.06, -0.15, -3.08], "O129": [1.38, 3.0, -2.94], "O213": [2.01, -3.75, 1.3], "Zn26": [-0.37, 3.79, -2.43], "Hf167": [2.53, 3.56, -1.31], "O220": [0.98, -2.46, -3.7], "Zn29": [3.35, 0.94, -3.18], "O84": [-0.68, 0.21, -4.92], "Hf182": [1.07, -5.03, 0.1], "O68": [2.22, 0.36, -4.7], "O230": [0.41, 2.79, -5.57], "Ga7": [-0.81, 1.56, -6.2]}, "top, those over 0.1 Å from the start": {"H265": [0.0, 0.0, 0.0], "H264": [0.32, 0.45, -0.75], "O139": [-0.5, -0.71, 1.04], "O71": [-1.35, 1.71, 0.42], "O195": [1.96, -1.24, 0.06], "O131": [-0.96, -0.96, -2.09], "Hf172": [-1.47, 0.82, 2.37], "O238": [-2.87, -0.47, -0.24], "Hf150": [3.29, 0.23, 0.22], "O243": [2.75, -0.94, -2.36], "O115": [-2.16, -1.07, 2.96], "O78": [-1.34, 2.17, -2.91], "Zn24": [0.46, 1.46, -3.98], "Ga7": [-0.9, 1.56, -6.3]}, "end, those over 0.1 Å from the start": {"H265": [0.94, 1.14, -0.34], "H264": [1.08, 1.51, 0.29], "O139": [-0.77, -0.88, 1.38], "O71": [-1.34, 1.65, 0.41], "O195": [1.88, -1.09, 0.07], "Hf145": [-1.93, 0.96, -1.41], "O131": [-0.22, -0.05, -2.01], "Hf175": [1.0, -1.58, -1.75], "Hf172": [-1.51, 0.74, 2.49], "O238": [-2.79, -0.59, -0.42], "Hf168": [-2.21, -2.24, 0.65], "Hf150": [3.35, 0.27, 0.19], "O210": [0.34, -3.19, -0.89], "O80": [2.87, 1.68, 1.58], "O77": [-0.71, -3.38, 1.57], "O243": [2.82, -0.97, -2.33], "O115": [-2.4, -0.73, 3.67], "O192": [0.43, 3.84, -0.6], "Zn24": [0.34, 1.2, -3.68], "O225": [-3.96, 1.5, -1.05], "Ga6": [-3.03, -2.14, -2.82], "O201": [-3.0, -0.28, -3.07], "O129": [1.3, 2.83, -2.88], "Hf167": [2.44, 3.55, -1.23], "O220": [0.89, -2.5, -3.66], "O84": [-0.74, 0.16, -4.98], "Hf182": [0.88, -4.93, 0.13]}}, "other_routes_in_r²SCAN": ["Its top lies 0.74 eV over the given one's.", "Its top lies 0.37 eV over the given one's."], "run_times": ["r²SCAN relaxation in our DFT code (263 atoms): 108 s on 16 vCPUs (AMD EPYC).", "r²SCAN single point with a search for lower states in our DFT code, 4 runs (263 to 264 atoms): 173 to 336 s each on 32 vCPUs (AMD EPYC).", "sketches of the reaction's routes from a model of springs: 5 s on 2 vCPUs (AMD EPYC).", "searches for saddles and their ends with a learned potential, and not DFT (264 atoms): 86 s on one shared H100.", "r²SCAN single point in our DFT code, 4 runs (264 atoms): 86 to 110 s each on 16 vCPUs (AMD EPYC).", "r²SCAN relaxation of a reaction's end in our DFT code, 10 runs (264 atoms): 248 to 752 s each on 16 vCPUs (AMD EPYC, Intel Xeon).", "r²SCAN elastic band in our DFT code, 4 runs (264 atoms): 963 to 1,994 s each on 32 vCPUs (AMD EPYC).", "HSE06 relaxation in our DFT code (263 atoms): 42 s on one H200.", "HSE06 single point with a search for lower states in our DFT code (263 atoms): 1,211 s on 32 vCPUs (AMD EPYC).", "HSE06 relaxation of a reaction's end in our DFT code (264 atoms): 30 s on one H100.", "HSE06 relaxation of a reaction's end in our DFT code (264 atoms): 27 s on one H200.", "HSE06 elastic band in our DFT code (264 atoms): 169 s on one H200.", "HSE06 single point with a search for lower states in our DFT code, 2 runs (264 atoms): 60 to 65 s each on one H200.", "HSE06 single point with a search for lower states in our DFT code (264 atoms): 64 s on one H100.", "HISS single point with a search for lower states in our DFT code (264 atoms): 92 s on one H100.", "HISS single point with a search for lower states in our DFT code (263 atoms): 1,617 s on 32 vCPUs (AMD EPYC).", "HISS single point with a search for lower states in our DFT code, 2 runs (264 atoms): 84 to 94 s each on one H200.", "r²SCAN displacements of hydrogen in our DFT code, 3 runs (264 atoms): 593 to 792 s each on 16 vCPUs (AMD EPYC)."]}